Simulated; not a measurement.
{"material": "amorphous SiO₂/largely crystalline HfO₂ with an oxide layer of 75% Ac and 25% Ga", "family": "dipole layers between amorphous silica and largely crystalline hafnia", "design": {"dopant": "Ac", "codopant": "Ga", "share": 25}, "added_cations_1e14_per_cm2": {"Ac": 5.44, "Ga": 1.81}, "method": "Learned potentials made this structure. NEP89 quenched the two films, and PET-MAD relaxed them, and then, with every mass set to 25 u, melted the middle of the stack at 5000 K, held it at 3200 K for 4.5 ps, cooled it to 1400 K in 9 ps and then to 100 K, and relaxed it. r²SCAN at 500 eV (PAW, Γ point, dipole correction) then relaxed it for up to 12 steps, towards 0.12 eV/Å. Atoms tagged 0 stayed where the potentials put them, and those tagged 2 moved as one body. The undoped stacks' and crystalline oxides' values were calculated beforehand in the DFT code, with the same PAW files. A threshold shift is the vacuum step of a blank, which is the same stack with a layer of HfO₂, less this stack's.", "check_against_measurements": "This method missed its check: for six elements, differences between mean shifts were 0.32 V off, where 0.25 was allowed and predicting no change gives 0.44. That supports a large change's direction, and not its size. The other quantities are unchecked. No measured shift was compared for Ac. No measured shift was compared for Ga.", "limits": "There is no silicon channel, gate metal or fixed charge, and the layer was put at the interface by hand. The potentials have no explicit long-range electrostatics. PET-MAD's energies favour large dipoles more than r²SCAN's do, so it probably exaggerates differences between layers. The slab's free faces can set its gap. The melt's height is fixed by an assumed volume for each oxide, which the added thickness mostly repeats.", "note": "This is one small glass. Its step scatters from glass to glass by 0.6 to 1.2 V, depending on the layer, so only the mean of many is a prediction. A state's shares are as the DFT code divides it among the atoms, and another division would give other shares.", "zero_of_the_shifts": "The blank only adds HfO₂ to HfO₂, which should shift nothing, yet its vacuum step lies 0.26 ± 0.05 V from that of the stack with no layer, for an unknown cause. So the zero of these shifts is unsure by about that much, and those from the blank were mostly more negative than the measured ones.", "threshold_shift_of_all_cells_V": {"mean": -0.491, "standard_error": 0.072, "cells": 126, "mean_from_the_stack_with_no_layer": -0.238}, "r2SCAN": {"vacuum_step_hafnia_less_silica_eV": -0.018, "slab_gap_eV": 3.938, "highest_filled_state_shares": {"Si": 0.0, "O": 0.95, "Hf": 0.05, "Ga": 0.0, "Ac": 0.0}, "lowest_empty_state_shares": {"Si": 0.15, "O": 0.65, "Hf": 0.02, "Ga": 0.04, "Ac": 0.13}, "threshold_shift_V": -1.23, "largest_force_left_eV_per_angstrom": 0.13, "dopants": {"Ac": {"effective_coordination_number": 5.65, "oxygen_bond_angstrom": 2.543, "share_of_its_oxygens_on_Si": 0.37, "share_of_its_oxygens_on_Hf": 0.6}, "Ga": {"effective_coordination_number": 3.76, "oxygen_bond_angstrom": 1.855, "share_of_its_oxygens_on_Si": 0.38, "share_of_its_oxygens_on_Hf": 0.38}}, "Si_O_Si_bridges": 43, "oxygens_on_one_Si": 11, "O_O_bonds": 0}, "structure_from_the_learned_potentials": {"cell_angstrom": [10.5, 10.5, 30.0], "elements": "Si O O O O O O Si O Si O O Si O Si Si O O O O O O O Si O Si Si Si O Si O O Si O Si O O O Si Si O O O O O O Si Si O O O O O O Si Si O O O O O Si Si O O O O Si O Si O Si Hf O O Hf O O Hf Hf Hf O O Hf O O Hf O O O O O O Hf Hf O O Hf O O O O O O O O Hf O O Hf O O Hf Hf O O Hf O O O O O O Hf O Hf O O O Hf O O O Hf Hf Hf Hf O O O O O Hf Hf O O O O Ga O O Ac Ac O O Ac Ac Ac O O Ac O O Ga", "tags": "11101010101011101001100101010110001111101001011000011100110100110100000121111222111222112121221211121112111222122122121122212111121221212121222211111111111111111111", "positions_angstrom": [[6.947, 4.315, 12.153], [2.756, 9.971, 11.402], [0.108, 1.314, 13.302], [4.388, 4.452, 6.35], [1.398, 7.735, 12.166], [7.135, 4.186, 6.283], [2.663, 1.837, 12.42], [8.097, 5.47, 6.659], [6.678, 10.009, 12.904], [2.338, 1.19, 6.095], [6.495, 1.102, 10.111], [5.652, 2.505, 7.728], [5.629, 7.508, 9.916], [7.042, 6.696, 10.093], [1.359, 2.295, 13.267], [0.326, 8.301, 8.72], [9.279, 7.621, 12.01], [5.387, 7.601, 8.328], [7.51, 8.94, 7.262], [8.089, 10.002, 10.999], [5.38, 4.298, 11.642], [2.685, 3.723, 8.063], [7.8, 0.941, 7.852], [1.312, 4.256, 11.002], [9.202, 10.196, 5.706], [6.362, 10.317, 11.279], [0.176, 9.542, 6.038], [4.201, 5.427, 11.719], [9.549, 5.746, 5.958], [3.413, 0.943, 11.336], [0.709, 3.504, 12.318], [5.148, 8.707, 6.066], [6.307, 1.23, 8.5], [0.181, 9.492, 7.652], [1.53, 9.006, 11.176], [7.194, 5.582, 13.078], [9.439, 8.235, 9.53], [4.488, 6.67, 10.69], [7.343, 5.255, 9.39], [5.132, 10.328, 6.323], [8.544, 7.938, 15.022], [1.743, 5.409, 6.123], [5.978, 4.854, 8.564], [4.072, 6.005, 13.208], [0.517, 6.892, 7.93], [3.306, 1.636, 9.862], [5.332, 6.154, 17.39], [0.481, 6.482, 6.356], [0.49, 7.967, 5.57], [2.345, 2.781, 5.637], [3.814, 0.568, 5.777], [5.719, 8.968, 10.617], [1.62, 8.489, 9.65], [0.359, 5.591, 10.992], [2.765, 4.144, 6.492], [6.256, 7.944, 6.998], [7.771, 4.264, 10.633], [4.92, 0.726, 11.912], [8.501, 5.274, 8.234], [7.517, 2.943, 12.819], [6.557, 0.323, 5.66], [7.849, 10.387, 6.591], [9.231, 8.881, 10.986], [0.08, 9.812, 11.271], [1.267, 0.123, 5.465], [2.848, 4.674, 11.161], [5.297, 0.058, 7.948], [2.272, 2.344, 8.808], [1.971, 1.234, 7.678], [5.749, 4.013, 7.174], [7.004, 6.656, 6.379], [0.124, 6.675, 12.23], [9.985, 2.211, 24.1], [7.106, 9.546, 18.484], [7.123, 3.974, 20.74], [0.773, 5.617, 20.482], [1.721, 7.332, 20.833], [3.587, 3.96, 24.526], [2.144, 7.459, 23.004], [4.735, 5.708, 24.092], [3.237, 4.05, 18.947], [4.194, 0.354, 17.444], [1.546, 5.306, 18.64], [9.983, 5.711, 24.108], [5.985, 5.709, 22.507], [6.027, 0.458, 24.474], [0.622, 2.259, 20.375], [2.062, 3.976, 20.837], [8.835, 7.462, 24.535], [7.245, 7.494, 20.789], [8.838, 0.467, 24.534], [10.094, 3.9, 19.906], [8.836, 3.959, 24.53], [4.734, 9.206, 24.098], [3.225, 0.571, 19.247], [0.734, 9.204, 22.523], [1.318, 7.491, 15.546], [10.018, 4.82, 17.882], [0.069, 5.985, 13.662], [0.778, 3.962, 24.472], [4.887, 5.216, 18.678], [9.655, 9.16, 17.687], [2.052, 9.612, 18.594], [3.262, 9.207, 22.71], [1.891, 0.598, 20.855], [7.283, 0.558, 20.871], [6.441, 9.332, 20.352], [8.514, 2.212, 22.71], [0.778, 0.461, 24.473], [7.4, 7.461, 23.001], [9.924, 2.796, 17.267], [3.587, 7.459, 24.525], [9.986, 9.21, 24.11], [7.545, 5.706, 19.727], [8.513, 9.213, 22.723], [3.259, 5.709, 22.709], [9.744, 0.683, 17.437], [0.741, 2.21, 22.517], [4.294, 2.504, 19.822], [9.319, 6.418, 16.837], [0.733, 5.714, 22.521], [3.266, 2.208, 22.716], [6.028, 3.966, 24.473], [6.232, 2.242, 20.224], [3.587, 0.457, 24.529], [8.057, 8.135, 17.037], [4.105, 7.055, 16.807], [0.952, 0.763, 16.381], [7.986, 4.555, 18.137], [7.401, 0.462, 23.006], [3.192, 3.729, 16.976], [8.512, 5.712, 22.72], [6.027, 7.455, 24.469], [1.435, 2.739, 16.563], [7.398, 3.962, 23.001], [6.168, 0.261, 17.018], [4.734, 2.209, 24.105], [4.734, 10.206, 20.149], [5.988, 2.215, 22.522], [6.518, 1.97, 18.261], [0.777, 7.461, 24.482], [5.988, 9.205, 22.516], [2.149, 3.959, 23.0], [2.15, 0.458, 23.002], [6.672, 6.886, 18.105], [1.986, 2.874, 14.617], [6.434, 8.953, 16.083], [8.099, 0.873, 16.414], [10.108, 6.948, 15.202], [9.961, 0.907, 19.46], [9.509, 6.363, 19.626], [7.237, 3.295, 16.162], [6.274, 7.593, 14.008], [5.87, 5.338, 16.076], [5.759, 1.4, 15.26], [2.724, 5.56, 15.208], [2.679, 9.28, 16.226], [9.158, 1.873, 11.561], [4.221, 9.408, 14.35], [0.68, 4.609, 16.202], [0.276, 9.054, 20.038], [1.882, 2.295, 18.694], [1.099, 3.043, 9.851], [5.281, 0.287, 13.9]]}, "structure_after_r2SCAN": {"cell_angstrom": [10.5, 10.5, 30.0], "elements": "Si O O O O O O Si O Si O O Si O Si Si O O O O O O O Si O Si Si Si O Si O O Si O Si O O O Si Si O O O O O O Si Si O O O O O O Si Si O O O O O Si Si O O O O Si O Si O Si Hf O O Hf O O Hf Hf Hf O O Hf O O Hf O O O O O O Hf Hf O O Hf O O O O O O O O Hf O O Hf O O Hf Hf O O Hf O O O O O O Hf O Hf O O O Hf O O O Hf Hf Hf Hf O O O O O Hf Hf O O O O Ga O O Ac Ac O O Ac Ac Ac O O Ac O O Ga", "tags": "11101010101011101001100101010110001111101001011000011100110100110100000121111222111222112121221211121112111222122122121122212111121221212121222211111111111111111111", "positions_angstrom": [[6.833, 4.375, 12.171], [2.476, 10.055, 11.539], [0.322, 1.127, 13.484], [4.388, 4.452, 6.35], [1.232, 7.663, 12.135], [7.135, 4.186, 6.283], [2.738, 1.939, 12.459], [8.097, 5.47, 6.659], [6.79, 10.467, 12.801], [2.338, 1.19, 6.095], [6.44, 1.098, 10.098], [5.652, 2.505, 7.728], [5.563, 7.455, 9.925], [7.018, 6.717, 10.062], [1.378, 2.302, 13.271], [0.326, 8.301, 8.72], [9.123, 7.492, 11.905], [5.387, 7.601, 8.328], [7.51, 8.94, 7.262], [7.886, 9.792, 10.835], [5.253, 4.238, 11.69], [2.685, 3.723, 8.063], [7.8, 0.941, 7.852], [1.171, 4.149, 10.983], [9.202, 10.196, 5.706], [6.254, 10.307, 11.203], [0.176, 9.542, 6.038], [4.076, 5.374, 11.69], [9.549, 5.746, 5.958], [3.291, 0.932, 11.351], [0.547, 3.313, 12.247], [5.148, 8.707, 6.066], [6.307, 1.23, 8.5], [0.181, 9.492, 7.652], [1.347, 8.997, 11.24], [7.014, 5.71, 13.005], [9.407, 8.162, 9.44], [4.415, 6.533, 10.573], [7.336, 5.252, 9.407], [5.132, 10.328, 6.323], [8.373, 8.097, 14.89], [1.743, 5.409, 6.123], [5.978, 4.854, 8.564], [3.942, 6.068, 13.128], [0.517, 6.892, 7.93], [3.254, 1.585, 9.862], [5.157, 6.409, 17.295], [0.481, 6.482, 6.356], [0.49, 7.967, 5.57], [2.345, 2.781, 5.637], [3.814, 0.568, 5.777], [5.559, 8.877, 10.736], [1.563, 8.551, 9.696], [0.226, 5.487, 10.977], [2.765, 4.144, 6.492], [6.256, 7.944, 6.998], [7.657, 4.279, 10.676], [4.798, 0.606, 11.799], [8.501, 5.274, 8.234], [7.383, 3.11, 13.04], [6.557, 0.323, 5.66], [7.849, 10.387, 6.591], [9.068, 8.741, 10.89], [-0.143, 9.725, 11.299], [1.267, 0.123, 5.465], [2.696, 4.621, 11.206], [5.297, 0.058, 7.948], [2.272, 2.344, 8.808], [1.971, 1.234, 7.678], [5.749, 4.013, 7.174], [7.004, 6.656, 6.379], [-0.036, 6.581, 12.186], [9.772, 2.409, 23.956], [6.962, 9.792, 18.361], [6.97, 4.194, 20.614], [0.626, 5.817, 20.337], [1.55, 7.525, 20.704], [3.374, 4.158, 24.383], [1.932, 7.657, 22.861], [4.523, 5.906, 23.949], [3.096, 4.22, 18.844], [4.042, 0.563, 17.311], [1.412, 5.47, 18.509], [9.771, 5.909, 23.965], [5.772, 5.907, 22.364], [5.814, 0.656, 24.33], [0.454, 2.444, 20.229], [1.9, 4.164, 20.714], [8.623, 7.66, 24.391], [7.066, 7.683, 20.659], [8.626, 0.665, 24.391], [9.939, 4.095, 19.778], [8.624, 4.157, 24.386], [4.521, 9.404, 23.955], [3.077, 0.698, 19.114], [0.522, 9.402, 22.379], [1.122, 7.69, 15.368], [9.84, 5.012, 17.767], [-0.123, 5.951, 13.642], [0.566, 4.16, 24.329], [4.732, 5.42, 18.556], [9.485, 9.396, 17.518], [1.852, 9.838, 18.401], [3.05, 9.405, 22.567], [1.713, 0.782, 20.715], [6.978, 0.745, 20.723], [6.21, 9.473, 20.19], [8.302, 2.41, 22.567], [0.566, 0.659, 24.329], [7.188, 7.659, 22.858], [9.748, 2.997, 17.168], [3.374, 7.657, 24.382], [9.773, 9.408, 23.966], [7.383, 5.912, 19.583], [8.301, 9.411, 22.58], [3.046, 5.907, 22.566], [9.523, 0.922, 17.291], [0.529, 2.408, 22.374], [4.168, 2.626, 19.677], [9.162, 6.618, 16.728], [0.52, 5.912, 22.377], [3.053, 2.406, 22.572], [5.815, 4.164, 24.33], [6.113, 2.475, 20.056], [3.375, 0.655, 24.386], [7.909, 8.349, 16.909], [3.936, 7.312, 16.716], [0.762, 0.979, 16.307], [7.808, 4.775, 18.0], [7.189, 0.66, 22.863], [3.056, 3.901, 16.891], [8.3, 5.91, 22.576], [5.814, 7.653, 24.325], [1.282, 2.925, 16.498], [7.186, 4.16, 22.857], [6.016, 0.486, 16.894], [4.521, 2.407, 23.962], [4.406, 10.029, 19.936], [5.775, 2.413, 22.379], [6.408, 2.165, 18.118], [0.565, 7.659, 24.339], [5.775, 9.403, 22.372], [1.936, 4.157, 22.857], [1.938, 0.656, 22.858], [6.493, 7.136, 18.01], [1.902, 3.075, 14.562], [6.319, 9.2, 15.957], [7.938, 1.125, 16.166], [9.926, 7.1, 15.079], [9.77, 1.124, 19.325], [9.354, 6.55, 19.49], [7.053, 3.541, 15.902], [5.989, 7.622, 14.034], [5.708, 5.661, 15.937], [5.546, 1.628, 15.147], [2.557, 5.736, 15.159], [2.475, 9.517, 16.045], [8.876, 1.447, 12.236], [4.197, 9.543, 14.166], [0.524, 4.774, 16.112], [0.095, 9.274, 19.888], [1.739, 2.485, 18.587], [1.076, 3.013, 9.775], [5.247, 0.451, 13.819]]}, "run_times": ["melt and quench of 2 cells with the learned potential PET-MAD, 64 runs (164 atoms): 3,773 to 7,438 s each on 4 vCPUs (AMD EPYC).", "r²SCAN relaxation, 128 runs (164 atoms): 340 to 8,489 s each on 16 vCPUs (AMD EPYC, Intel Xeon).", "HSE06 single point, 4 runs (164 atoms): 819 to 1,460 s each on 16 vCPUs (AMD EPYC)."]}